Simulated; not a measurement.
{"formula": "CaNiIn5", "space_group": "P4/mmm", "property": "optical response and colour of a metal", "method": {"name": "r²SCAN", "program": "dft", "known_error": "In our tests on 21 metals, its reflectance near 633 nm missed the measured one by 4 percentage points in the median, but by 19 to 28 in copper, TiN and AuAl₂, and in an earlier test by 38 in VN."}, "notes": ["The spectrum is that of independent particles, without local fields or spin–orbit coupling. The free electrons' damping isn't calculated, but taken as 0.1 eV. The transitions between bands are smeared by 0.1 eV, and their lifetimes, which would smooth peaks and dips, are left out.", "A reflectance is a flat surface's at normal incidence, and the colour is that of its mirror reflection in daylight. They and ε are means over polarisations. The film is free-standing and has that mean ε, and the sunlight is AM1.5G. The sphere is far smaller than the wavelength, and a value for a range is a mean over photon energy.", "The lowest plasmon is taken as the first energy at which ε₁ rises through zero with an ε₂ under 2, or under 5 if that zero is sharp. The strongest peak of energy loss can lie far higher. Over 8 eV ε₁ often grazes zero, so the plasmon can be many eV wide, and another zero could have counted. Its energy hasn't been tested against measurement."], "values": {"unscreened_plasma_energy_of_free_electrons_eV": 5.58, "least_unscreened_plasma_energy_over_polarisations_eV": 4.9, "polarisation_of_plasmon_and_onset": "across c", "lowest_plasmon_eV": 11.95, "interband_onset_eV": null, "reflectance_percent": {"450 nm": 70, "550 nm": 69, "633 nm": 69, "650 nm": 70}, "permittivity_at_633_nm": {"ε1": -14, "ε2": 27}, "interband_ε2": {"0.5 eV": 63, "0.75 eV": 53, "1 eV": 53, "1.25 eV": 44, "1.5 eV": 34, "2 eV": 25, "3 eV": 11, "5 eV": 4.6}, "plasmonic_quality_−ε1/ε2_at_633_nm": 0.54, "colour_CIELAB": {"L*": 87, "a*": 0, "b*": -1, "C*": 1}, "sunlight_absorbed_by_an_opaque_piece_percent": 29, "daylight_through_a_10_nm_film_percent": 16, "width_of_hyperbolic_range_eV": 0.0, "absorption_of_a_small_sphere_in_water_um2_per_um3": {"400 to 700 nm": 12, "700 to 1350 nm": 3.4}, "mean_interband_ε2_from_800_to_2500_nm": 48}, "structure": {"cell": {"a": 4.607, "c": 7.479}, "sites": [["Ca", "1a", 0, 0, 0], ["Ni", "1b", 0, 0, 0.5], ["In", "1c", 0.5, 0.5, 0], ["In", "4i", 0, 0.5, 0.3052]], "relaxed_in": "r²SCAN", "starting_structure": "a calculated one from the Alexandria database"}, "ground_state": {"method": "r²SCAN", "program": "dft", "energy_above_hull_meV_per_atom": 18, "magnetic_order": "none"}, "notes_on_the_results": {"notes": ["The free electrons' plasma energy is 5.58 eV (5.9 across c and 4.9 along c). The plasmon is given for light polarised across c, where the crystal conducts best. With the transitions between bands, the lowest plasmon lies at 11.95 eV, where that polarisation's ε₁ rises through zero and ε₂, with the free electrons' part, is 0.32.", "For light polarised across c, the ε₂ of the transitions between bands is already over 1 at 0.3 eV, the lowest energy that is looked at, so no onset is given. A clear window, in which it stays under 1 just above the plasmon, is looked for only where the plasmon lies under 5 eV.", "At 633 nm, depending on the polarisation, it reflects 69% across c and 71% along c, a contrast of 2 points.", "The absorption of a small sphere of it in water has no strong, clear peak between 0.5 and 5 eV, but rises to 116 μm² per μm³ by 5 eV. The sphere's plasmon needs ε₁ near −3.5 and a small ε₂.", "From 0.78 eV to 1.06 eV, ε₁ is negative for one polarisation and positive for another. But to count as hyperbolic it has to be larger in size than ε₂ in both, and no such range is 0.05 eV wide. Within that stretch it comes nearest at 0.92 eV, where ε is −28 + 51i across c and 8.8 + 70i along c."]}, "run_times": {"this_property": ["r²SCAN single point with independent-particle optics (7 atoms, 384 k-points, 56 empty bands, k·p interpolation between the k-points): 9.9 min on 4 vCPUs (AMD EPYC)."]}}